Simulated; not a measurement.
{"formula": "SrDy2O4", "space_group": "Pnma", "property": "orbital make-up of the electronic states", "method": {"name": "r²SCAN, with Löwdin's projections of the states", "program": "our DFT code", "known_error": "In our tests on 61 crystals, our DFT code and VASP agreed within 0.05 eV on a centre and 1 point on a share nine times in ten, but another choice of orbitals often changes a share by 10 to 60% of itself, and typically moves a centre by 0.1 eV, or by 0.3 for an early metal's d and 0.7 for a metal's p."}, "notes": ["Our DFT code projects the states on free atoms' orbitals, made orthogonal by Löwdin's method, and our own script averages over energy, so counts and shares are approximate.", "A shell's centre is the mean energy of the middle 80% of its filled states, over all its element's atoms, and its marks are the means around their 10% and 90% points. Its count includes its share of the bonds, so a formally empty shell has one too.", "What a shell has below the lowest energy that is counted, as in the 2s bands of N, O and F, is left out, so its count can be short.", "Energies are from the valence-band top, and states are counted down to −12 eV. A shell may have gaps between its marks, so its centre is a mean and needn't be a level. Weight in a distant band can pull a mark far out, and the centre too.", "The shares of the highest filled and the lowest empty state are means over any states that are degenerate with them. Those within 0.3 eV can differ, since a flatter band nearby can outweigh that state.", "The rest of the states lies in shells that aren't named, such as most elements' outer s, or in no orbital, as between the atoms. Most metals' empty p shells aren't projected on, so their neighbours' counts and shares take in part of that weight.", "The empty d shell of Sr is projected on for the shares, and not for the counts.", "The d shells of Sr and Dy are wide enough to take in part of the neighbours' states, so their weight in the filled states can be too high.", "The remaining notes are on the crystal's structure and ground state.", "Dy is calculated as trivalent, with its 4f electrons held in the core, so their moment and levels are left out. Its PAW file is pslibrary's, regenerated with an added f projector that was set by agreement with VASP.", "The gap in r²SCAN is usually too narrow, but the 4f levels that are left out, above all Pr's and Tb's, can really lie inside a wide gap, and make the real one narrower still."], "values": {"filled_shells": {"Dy 5d": {"electrons_per_atom": 1.3, "centre_eV": -2.03, "lower_mark_eV": -2.8, "upper_mark_eV": -1.0}, "O 2p": {"electrons_per_atom": 5.0, "centre_eV": -1.41, "lower_mark_eV": -2.6, "upper_mark_eV": -0.4}}, "shares_within_0.3_eV_of_the_valence_band_top_percent": {"O 2p": 94, "Dy 5d": 2, "Sr 4d": 1, "the rest": 3}, "shares_within_0.3_eV_of_the_conduction_band_bottom_percent": {"Dy 5d": 48, "Sr 4d": 39, "O 2p": 9, "the rest": 4}, "shares_of_the_highest_filled_state_percent": {"O 2p": 97, "Dy 5d": 1, "the rest": 2}, "shares_of_the_lowest_empty_state_percent": {"Dy 5d": 47, "Sr 4d": 40, "O 2p": 8, "the rest": 4}}, "structure": {"cell": {"a": 10.054, "b": 3.409, "c": 11.91}, "sites": [["Sr", "4c", 0.2479, 0.25, 0.1496], ["Dy", "4c", 0.0765, 0.25, 0.8892], ["Dy", "4c", 0.0782, 0.25, 0.3883], ["O", "4c", 0.0739, 0.25, 0.5778], ["O", "4c", 0.2879, 0.25, 0.8247], ["O", "4c", 0.3738, 0.25, 0.5195], ["O", "4c", 0.4861, 0.25, 0.2836]], "relaxed_in": "r²SCAN", "starting_structure": "a calculated one from the Materials Project"}, "ground_state": {"method": "r²SCAN", "program": "our DFT code", "energy_above_hull_meV_per_atom": 0, "magnetic_order_without_4f_moments": "none"}, "run_times": {"this_property": ["Our DFT code, r²SCAN single point with density of states, 2 runs (28 atoms, 72 k-points, 480-point k-mesh for the density of states): 58 to 64 s each on 16 vCPUs (AMD EPYC).", "Of these, the runs added for the analysis of the shells (methods run: r²SCAN) used 15 vCPU-minutes.", "Of these, the runs added for the analysis of the band edges (methods run: r²SCAN) used 17 vCPU-minutes.", "A calculation may also rest on runs that weren't added for it."]}}